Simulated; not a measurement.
{"formula": "C16H8O9Sn3", "space_group": "P-1", "property": "orbital make-up of the electronic states", "method": {"name": "r²SCAN+rVV10, with Löwdin's projections of the states", "program": "our DFT code", "known_error": "In our tests on 61 crystals, our DFT code and VASP agreed within 0.05 eV on a centre and 1 point on a share nine times in ten, but another choice of orbitals often changes a share by 10 to 60% of itself, and typically moves a centre by 0.1 eV, or by 0.3 for an early metal's d and 0.7 for a metal's p."}, "notes": ["Our DFT code projects the states on free atoms' orbitals, made orthogonal by Löwdin's method, and our own script averages over energy, so counts and shares are approximate.", "A shell's centre is the mean energy of the middle 80% of its filled states, over all its element's atoms, and its marks are the means around their 10% and 90% points. Its count includes its share of the bonds, so a formally empty shell has one too.", "What a shell has below the lowest energy that is counted, as in the 2s bands of N, O and F, is left out, so its count can be short.", "Energies are from the valence-band top, and states are counted down to −12 eV, or −17 for Sn 5s. A shell may have gaps between its marks, so its centre is a mean and needn't be a level. Weight in a distant band can pull a mark far out, and the centre too.", "The shares of the highest filled and the lowest empty state are means over any states that are degenerate with them. Those within 0.3 eV can differ, since a flatter band nearby can outweigh that state.", "The rest of the states lies in shells that aren't named, such as most elements' outer s, or in no orbital, as between the atoms.", "These states are calculated without spin–orbit coupling, which would split Sn 5p.", "The remaining notes are on the crystal's structure and ground state.", "The gap in r²SCAN+rVV10 is typically 20 to 30% too narrow, by our tests."], "structure": {"cell": {"a": 6.882, "b": 7.076, "c": 18.974, "alpha": 84.28, "beta": 89.08, "gamma": 63.45}, "sites": [["Sn", "2i", 0.0089, 0.357, 0.2394], ["Sn", "2i", 0.3265, 0.0581, 0.7694], ["Sn", "2i", 0.4416, 0.5873, 0.2725], ["H", "2i", 0.0114, 0.6889, 0.4472], ["H", "2i", 0.1189, 0.6571, 0.5744], ["H", "2i", 0.2114, 0.149, 0.9279], ["H", "2i", 0.1789, 0.4307, 0.0162], ["H", "2i", 0.3148, 0.0179, 0.0547], ["H", "2i", 0.3694, 0.2005, 0.3817], ["H", "2i", 0.4191, 0.3796, 0.4814], ["H", "2i", 0.4439, 0.3402, 0.1161], ["C", "2i", 0.0075, 0.8237, 0.4708], ["C", "2i", 0.0564, 0.9291, 0.0716], ["C", "2i", 0.0574, 0.9829, 0.571], ["C", "2i", 0.0642, 0.8068, 0.5415], ["C", "2i", 0.1187, 0.8524, 0.1478], ["C", "2i", 0.1215, 0.0805, 0.9594], ["C", "2i", 0.1254, 0.9606, 0.6463], ["C", "2i", 0.1774, 0.0102, 0.0303], ["C", "2i", 0.1953, 0.6006, 0.8849], ["C", "2i", 0.3207, 0.4584, 0.0092], ["C", "2i", 0.3528, 0.5492, 0.9442], ["C", "2i", 0.4266, 0.1139, 0.4336], ["C", "2i", 0.452, 0.2143, 0.4893], ["C", "2i", 0.451, 0.7875, 0.3855], ["C", "2i", 0.4676, 0.4095, 0.0651], ["C", "2i", 0.4746, 0.8994, 0.4442], ["O", "2i", -0.0019, 0.7927, 0.1863], ["O", "2i", 0.0555, 0.5323, 0.8874], ["O", "2i", 0.1444, 0.1156, 0.6691], ["O", "2i", 0.1685, 0.789, 0.6844], ["O", "2i", 0.2085, 0.7115, 0.8288], ["O", "2i", 0.2795, 0.3716, 0.7499], ["O", "2i", 0.2933, 0.8419, 0.172], ["O", "2i", 0.3678, 0.891, 0.3252], ["O", "2i", 0.4842, 0.4099, 0.6057]], "relaxed_in": "r²SCAN+rVV10", "starting_structure": "a measured one from the Crystallography Open Database"}, "values": {"filled_shells": {"Sn 5s": {"electrons_per_atom": 1.7, "centre_eV": -3.64, "lower_mark_eV": -8.2, "upper_mark_eV": -0.2}, "Sn 5p": {"electrons_per_atom": 1.1, "centre_eV": -2.95, "lower_mark_eV": -7.7, "upper_mark_eV": -0.3}, "H 1s": {"electrons_per_atom": 0.7, "centre_eV": -5.99, "lower_mark_eV": -10.0, "upper_mark_eV": -3.3}, "C 2p": {"electrons_per_atom": 2.5, "centre_eV": -5.22, "lower_mark_eV": -9.7, "upper_mark_eV": -1.4}, "O 2p": {"electrons_per_atom": 4.7, "centre_eV": -3.97, "lower_mark_eV": -7.8, "upper_mark_eV": -1.5}}, "shares_within_0.3_eV_of_the_valence_band_top_percent": {"O 2p": 37, "Sn 5s": 37, "Sn 5p": 19, "C 2p": 5, "the rest": 2}, "shares_within_0.3_eV_of_the_conduction_band_bottom_percent": {"C 2p": 71, "O 2p": 20, "Sn 5p": 5, "the rest": 4}, "shares_of_the_highest_filled_state_percent": {"Sn 5s": 37, "O 2p": 35, "Sn 5p": 18, "C 2p": 8, "the rest": 2}, "shares_of_the_lowest_empty_state_percent": {"C 2p": 70, "O 2p": 19, "Sn 5p": 8, "the rest": 3}}, "ground_state": {"method": "r²SCAN+rVV10", "program": "our DFT code", "energy_above_hull_meV_per_atom": 220, "magnetic_order": "none"}, "run_times": {"this_property": ["Our DFT code, r²SCAN+rVV10 single point with density of states (72 atoms, 48 k-points, 243-point k-mesh for the density of states): 6.5 min on 16 vCPUs (Intel Xeon)."]}}